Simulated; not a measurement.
{"subject": "A step of wet etching: the Si–N bond of Si(NH₂)F₂–NHSiH₃, attacked in water by two HF, with 3 further water molecules", "context": "The cluster is a free molecule that stands for one site of silicon nitride, with no lattice to hold it. The etchant is met in concentrated HF. Clusters and etchants are crossed systematically, so this needn't be a workable etch, and one step's rate isn't a film's etch rate.", "cluster_smiles": "N[Si:1](F)(F)[NH:2][SiH3]", "etchant_smiles": "[FH:3].F", "numbered_atoms": "1 is the centre, 2 leaves it, and 3 or an atom like it attacks. Protons on N, O, S and halogens are free to move, so the names are of the starting forms.", "total_charge": 0, "method": {"search": "A learned potential (OrbMol-v2), with a correction for the solvent that we fitted to DFT, searched at random for the complexes, intermediates and saddles, with protons passing directly or by way of the other molecules. It kept only paths on which the named etchant breaks the named bond, though a water may bind the centre too, and which leave the cluster's other bonds whole. So an attack by another of the molecules, on another bond or on a capping group may be faster. Most of that search ran on a quicker network that we taught to copy the potential, which then refined the lowest. All structures are closed shells, so no path by way of radicals, or of the solid's own electrons and holes, was searched.", "structures_and_vibrations": "B3LYP-D4 in PySCF, in a C-PCM continuum of water with SMD's radii (but at least 2 Å for metals), then converged the lowest candidates, followed each saddle downhill to both its ends by relaxations in short steps, and gave the vibrations, by differences of its forces. Its basis is def2-SVP on H to F, and def2-TZVP on heavier atoms without the main groups' f functions, with diffuse functions on N, chalcogens and halogens. Every structure, vibration and energy here is from DFT or beyond. ", "energies": "Final energies are single points by PySCF, in the def2-TZVPD basis with density fitting, in SMD's continuum of water at 25 °C, with SMD18's radii for Br and I and at least 2 Å for each metal. Elements past Kr have def2's scalar-relativistic core potentials, and there is no other relativity, no spin–orbit coupling and no counterpoise correction. The second continuum is C-PCM, with 1.2 times the van der Waals radii (1.32 Å for H, and at least 2.4 Å for metals) and no surface tensions. The values in a vacuum are on the same structures. There most ions with two or more negative charges don't bind their last electrons, which only the basis holds in. CCSD(T) is a composite estimate of its basis limit in a vacuum, with ωB97M-V's solvation energy added: Hartree–Fock in quadruple zeta, MP2's correlation extrapolated from triple and quadruple zeta (both by PySCF), and Psi4's DLPNO-CCSD(T) less its local MP2 in triple zeta, with its normal cut-offs, but for a tight one on pairs and looser ones on triples. The bases are jun-cc-pV(n+d)Z for H, B to F and Al to Cl, cc-pwCVnZ for the d block, and aug-cc-pwCVnZ less its highest diffuse shell for the heavier p block, with core potentials from Cu on. The d block's outer cores and the heavier p block's d shells are correlated, and other cores are frozen. On 14 small reactions of ours, the local approximation was 0.014 eV (0.6% of their mean size) from canonical CCSD(T) on average, and at most 0.04 eV (3%), and bound every complex a little too weakly.", "charges_and_bond_orders": "Charges, Wiberg's bond orders (both in intrinsic atomic orbitals) and frontier levels are ωB97M-V's in SMD. Atoms are numbered by their lines in that point's own structure, and angles are in degrees.", "free_energies": "A free energy adds to each method's energy the zero-point and thermal terms of a rigid rotor and harmonic oscillator, with Grimme's free-rotor entropy for soft modes, at 1 mol/L. Each state is the lowest arrangement that was found for it, with no symmetry number or entropy of conformers, so values are for one bond. Changes of conformer and of hydrogen bonds, the moves of protons away from an intermediate's centre or within the reactants' and products' complexes, and a metal's uptake of water are all taken to be fast.", "barriers_and_rates": "The barrier is the largest rise in free energy along the path, from the separate reactants, their complex, or any intermediate that is reached before that rise's top. B3LYP-D4, with estimated thermal terms, judges which minima off the path are so reached. But where such a minimum seemed deep enough to raise the barrier, and its way in lay within about 30 kJ/mol of that top, ωB97M-V at 25 °C settles it for all methods. Every method's barrier is along the path that is lowest by ωB97M-V, which needn't be its own lowest. Rates are Eyring's, with no tunnelling or recrossing. The continuum is that of pure water at 25 °C at every temperature, which is a rough stand-in for a hot or concentrated bath, and its own entropy is counted in the energy. Bringing molecules together costs a gas's entropy here, so a barrier from the separate reactants probably grows too fast with temperature, by roughly 15 kJ/mol in 100 K, and these rates give no reliable activation energy."}, "known_errors": "These calculations missed their check against measurements, in every method. On 31 measured rates of molecules in water, ωB97M-V's barriers are 13 kJ/mol (17%) off on average, which is over a hundredfold in rate. It orders 49 of 53 clearly different pairs of molecules' rates rightly, but its differences are about as far off as the measured ones are large. Against 19 etch rates of Si, Ge and their compounds, each taken as one site's barrier, it's 27 kJ/mol (30%) off, and orders only 16 of 21 clear pairs rightly, so it doesn't predict selectivities. Its 22 activation energies are 30 kJ/mol (51%) too low on average. No molecule tested an oxidation, fluoride's attack on Si, or any bond of Si or Ge but Si–O, and nothing tested HfO₂, ZrO₂, a low-k film or any III–V compound but AlN. For Si–N bonds, ωB97M-V's barriers are 38 kJ/mol (40%) too low on average against six etch rates of silicon nitride, and they wrongly make it faster than silica in dilute HF. In our own tests, three new searches in place of the one, with an earlier and less thorough way of following them up, moved 102 barriers by 4 kJ/mol (6%) on average, 13 of them by over 10, and by at most 26. Converging and vibrating the structures again in a triple-zeta basis on every atom moved 21 smaller cases' barriers by 1.2 kJ/mol (1.4%) on average, and by at most 4. The forces leave out the grid's response. Adding it, on a finer grid, moved 34 structures' free energies by 0.3 kJ/mol on average (0.4% of a typical barrier), and by at most 3.", "separate_reactants": {"about": "The zero of every level is the cluster alone at 1 mol/L, and the etchant together with its waters at 1 mol/L, each in the continuum. That leaves out the coming together of HF and HF from a dilute bath, whose free energy is +4 kJ/mol by ωB97M-V at 1 mol/L, from three waters round each.", "cluster": {"centre": "Si2", "centre's_charge": 1.97, "centre's_neighbours": [{"atoms": "Si2–N5", "group": "NH(Si), which leaves", "length_ang": 1.686, "bond_order": 0.83, "charge": -1.21, "hydrogen_bonds_accepted": 0}, {"atoms": "Si2–N1", "group": "NH₂", "length_ang": 1.676, "bond_order": 0.87, "charge": -1.06, "hydrogen_bonds_accepted": 0, "angle_from_the_leaving_atom": 112}, {"atoms": "Si2–F3", "group": "F", "length_ang": 1.616, "bond_order": 0.62, "charge": -0.59, "hydrogen_bonds_accepted": 0, "angle_from_the_leaving_atom": 107}, {"atoms": "Si2–F4", "group": "F", "length_ang": 1.615, "bond_order": 0.62, "charge": -0.59, "hydrogen_bonds_accepted": 0, "angle_from_the_leaving_atom": 114}], "highest_filled_eV": -10.246, "lowest_empty_eV": 0.798}, "etchant_with_its_waters": {"molecules": "2 HF + 3 H₂O", "highest_filled_eV": -11.835}}, "mechanism": "associative: the centre takes a new group, and the bond breaks afterwards", "lowest_path_found": [{"point": "the reactants' complex", "molecules": "Si₂H₇N₂F₂⁺ + HF₂⁻ + 3 H₂O", "free_energy_at_25_C_kJ_per_mol": {"ωB97M-V": 31.3, "PBE0-D3(BJ)": 26.6, "r²SCAN-D4": 22.4, "LC-ωPBE-D3(BJ)": 32.2, "CCSD(T)": 35.6, "ωB97M-V in C-PCM": 36.4}, "energy_without_thermal_terms_by_ωB97M-V_kJ_per_mol": -31.7, "centre": "Si2", "centre's_charge": 2.02, "centre's_neighbours": [{"atoms": "Si2–N5", "group": "NH(Si), which leaves", "length_ang": 1.66, "bond_order": 0.9, "charge": -1.22, "hydrogen_bonds_accepted": 0}, {"atoms": "Si2–N1", "group": "NH₃", "length_ang": 1.777, "bond_order": 0.63, "charge": -0.84, "hydrogen_bonds_accepted": 0, "angle_from_the_leaving_atom": 110}, {"atoms": "Si2–F3", "group": "F", "length_ang": 1.597, "bond_order": 0.65, "charge": -0.57, "hydrogen_bonds_accepted": 0, "angle_from_the_leaving_atom": 117}, {"atoms": "Si2–F4", "group": "F", "length_ang": 1.593, "bond_order": 0.67, "charge": -0.56, "hydrogen_bonds_accepted": 0, "angle_from_the_leaving_atom": 113}]}, {"point": "saddle 1", "what": "Between the two ends of its descents, Si2–F8 forms.", "unstable_mode_per_cm": "50i", "that_mode_mostly_changes": ["Si2–F8"], "free_energy_at_25_C_kJ_per_mol": {"ωB97M-V": 35.6, "PBE0-D3(BJ)": 32.8, "r²SCAN-D4": 28.8, "LC-ωPBE-D3(BJ)": 36.0, "CCSD(T)": 38.8, "ωB97M-V in C-PCM": 38.7}, "energy_without_thermal_terms_by_ωB97M-V_kJ_per_mol": -25.6, "centre": "Si2", "centre's_charge": 2.02, "centre's_neighbours": [{"atoms": "Si2–N5", "group": "NH(Si), which leaves", "length_ang": 1.661, "bond_order": 0.89, "charge": -1.21, "hydrogen_bonds_accepted": 0}, {"atoms": "Si2–N1", "group": "NH₃", "length_ang": 1.788, "bond_order": 0.61, "charge": -0.85, "hydrogen_bonds_accepted": 0, "angle_from_the_leaving_atom": 116}, {"atoms": "Si2–F3", "group": "F", "length_ang": 1.595, "bond_order": 0.66, "charge": -0.57, "hydrogen_bonds_accepted": 0, "angle_from_the_leaving_atom": 111}, {"atoms": "Si2–F4", "group": "F", "length_ang": 1.593, "bond_order": 0.66, "charge": -0.56, "hydrogen_bonds_accepted": 0, "angle_from_the_leaving_atom": 115}, {"atoms": "Si2–F8", "group": "F", "length_ang": 3.135, "bond_order": 0, "charge": -0.63, "hydrogen_bonds_accepted": 3, "angle_from_the_leaving_atom": 63}]}, {"point": "intermediate 1", "what": "an adduct", "molecules": "Si₂H₇N₂F₃ + HF + 3 H₂O", "free_energy_at_25_C_kJ_per_mol": {"ωB97M-V": -39.7, "PBE0-D3(BJ)": -34.7, "r²SCAN-D4": -41.1, "LC-ωPBE-D3(BJ)": -36.4, "CCSD(T)": -41.0, "ωB97M-V in C-PCM": -33.3}, "energy_without_thermal_terms_by_ωB97M-V_kJ_per_mol": -116.5, "centre": "Si2", "centre's_charge": 1.96, "centre's_neighbours": [{"atoms": "Si2–N5", "group": "NH(Si), which leaves", "length_ang": 1.722, "bond_order": 0.77, "charge": -1.18, "hydrogen_bonds_accepted": 1}, {"atoms": "Si2–N1", "group": "NH₃", "length_ang": 1.937, "bond_order": 0.46, "charge": -0.78, "hydrogen_bonds_accepted": 0, "angle_from_the_leaving_atom": 92}, {"atoms": "Si2–F3", "group": "F", "length_ang": 1.637, "bond_order": 0.59, "charge": -0.6, "hydrogen_bonds_accepted": 0, "angle_from_the_leaving_atom": 124}, {"atoms": "Si2–F4", "group": "F", "length_ang": 1.637, "bond_order": 0.59, "charge": -0.6, "hydrogen_bonds_accepted": 0, "angle_from_the_leaving_atom": 122}, {"atoms": "Si2–F8", "group": "F", "length_ang": 1.686, "bond_order": 0.53, "charge": -0.62, "hydrogen_bonds_accepted": 0, "angle_from_the_leaving_atom": 92}]}, {"point": "saddle 2", "what": "Between the two ends of its descents, Si2–F7 forms and H21 moves from F7 to O10.", "unstable_mode_per_cm": "124i", "that_mode_mostly_changes": ["Si2–F7", "O10–H21"], "free_energy_at_25_C_kJ_per_mol": {"ωB97M-V": -22.9, "PBE0-D3(BJ)": -10.6, "r²SCAN-D4": -26.0, "LC-ωPBE-D3(BJ)": -16.3, "CCSD(T)": -17.2, "ωB97M-V in C-PCM": -15.5}, "energy_without_thermal_terms_by_ωB97M-V_kJ_per_mol": -92.9, "centre": "Si2", "centre's_charge": 1.93, "centre's_neighbours": [{"atoms": "Si2–N5", "group": "NH(Si), which leaves", "length_ang": 1.731, "bond_order": 0.77, "charge": -1.18, "hydrogen_bonds_accepted": 0}, {"atoms": "Si2–N1", "group": "NH₃", "length_ang": 1.913, "bond_order": 0.49, "charge": -0.76, "hydrogen_bonds_accepted": 0, "angle_from_the_leaving_atom": 160}, {"atoms": "Si2–F3", "group": "F", "length_ang": 1.648, "bond_order": 0.56, "charge": -0.62, "hydrogen_bonds_accepted": 0, "angle_from_the_leaving_atom": 107}, {"atoms": "Si2–F4", "group": "F", "length_ang": 1.68, "bond_order": 0.52, "charge": -0.62, "hydrogen_bonds_accepted": 0, "angle_from_the_leaving_atom": 92}, {"atoms": "Si2–F7", "group": "FH", "length_ang": 2.446, "bond_order": 0.12, "charge": -0.59, "hydrogen_bonds_accepted": 0, "angle_from_the_leaving_atom": 86}, {"atoms": "Si2–F8", "group": "F", "length_ang": 1.696, "bond_order": 0.51, "charge": -0.61, "hydrogen_bonds_accepted": 1, "angle_from_the_leaving_atom": 93}], "other_changing_bonds": [{"atoms": "F7–H21", "length_ang": 1.108, "bond_order": 0.44}, {"atoms": "O10–H21", "length_ang": 1.245, "bond_order": 0.39}]}, {"point": "intermediate 2", "what": "an adduct", "molecules": "Si₂H₇N₂F₄⁻ + H₃O⁺ + 2 H₂O", "free_energy_at_25_C_kJ_per_mol": {"ωB97M-V": -45.7, "PBE0-D3(BJ)": -36.6, "r²SCAN-D4": -55.9, "LC-ωPBE-D3(BJ)": -39.5, "CCSD(T)": -38.9, "ωB97M-V in C-PCM": -33.9}, "energy_without_thermal_terms_by_ωB97M-V_kJ_per_mol": -130.7, "centre": "Si2", "centre's_charge": 1.92, "centre's_neighbours": [{"atoms": "Si2–N5", "group": "NH(Si), which leaves", "length_ang": 1.814, "bond_order": 0.63, "charge": -1.15, "hydrogen_bonds_accepted": 1}, {"atoms": "Si2–N1", "group": "NH₃", "length_ang": 1.962, "bond_order": 0.44, "charge": -0.75, "hydrogen_bonds_accepted": 0, "angle_from_the_leaving_atom": 179}, {"atoms": "Si2–F3", "group": "F", "length_ang": 1.702, "bond_order": 0.5, "charge": -0.65, "hydrogen_bonds_accepted": 0, "angle_from_the_leaving_atom": 95}, {"atoms": "Si2–F4", "group": "F", "length_ang": 1.751, "bond_order": 0.45, "charge": -0.6, "hydrogen_bonds_accepted": 1, "angle_from_the_leaving_atom": 94}, {"atoms": "Si2–F7", "group": "F", "length_ang": 1.724, "bond_order": 0.48, "charge": -0.62, "hydrogen_bonds_accepted": 1, "angle_from_the_leaving_atom": 92}, {"atoms": "Si2–F8", "group": "F", "length_ang": 1.703, "bond_order": 0.49, "charge": -0.64, "hydrogen_bonds_accepted": 0, "angle_from_the_leaving_atom": 94}], "imaginary_modes_counted_as_real_per_cm": ["3i"]}, {"point": "saddle 3", "what": "Between the two ends of its descents, H18 moves from O11 to N5 and H25 moves from O10 to O11.", "unstable_mode_per_cm": "510i", "that_mode_mostly_changes": ["O11–H25", "O10–H25"], "free_energy_at_25_C_kJ_per_mol": {"ωB97M-V": -50.6, "PBE0-D3(BJ)": -43.5, "r²SCAN-D4": -64.5, "LC-ωPBE-D3(BJ)": -46.3, "CCSD(T)": -42.7, "ωB97M-V in C-PCM": -39.8}, "energy_without_thermal_terms_by_ωB97M-V_kJ_per_mol": -129.7, "note": "By ωB97M-V, with the thermal terms, it lies under a neighbouring minimum, and so is no barrier from that side.", "centre": "Si2", "centre's_charge": 1.92, "centre's_neighbours": [{"atoms": "Si2–N5", "group": "NH(Si), which leaves", "length_ang": 1.826, "bond_order": 0.61, "charge": -1.13, "hydrogen_bonds_accepted": 1}, {"atoms": "Si2–N1", "group": "NH₃", "length_ang": 1.959, "bond_order": 0.45, "charge": -0.75, "hydrogen_bonds_accepted": 0, "angle_from_the_leaving_atom": 179}, {"atoms": "Si2–F3", "group": "F", "length_ang": 1.7, "bond_order": 0.51, "charge": -0.65, "hydrogen_bonds_accepted": 0, "angle_from_the_leaving_atom": 94}, {"atoms": "Si2–F4", "group": "F", "length_ang": 1.739, "bond_order": 0.46, "charge": -0.61, "hydrogen_bonds_accepted": 1, "angle_from_the_leaving_atom": 93}, {"atoms": "Si2–F7", "group": "F", "length_ang": 1.723, "bond_order": 0.48, "charge": -0.62, "hydrogen_bonds_accepted": 1, "angle_from_the_leaving_atom": 92}, {"atoms": "Si2–F8", "group": "F", "length_ang": 1.705, "bond_order": 0.49, "charge": -0.64, "hydrogen_bonds_accepted": 0, "angle_from_the_leaving_atom": 94}], "other_changing_bonds": [{"atoms": "N5–H18", "length_ang": 1.611, "bond_order": 0.2}, {"atoms": "O10–H25", "length_ang": 1.166, "bond_order": 0.46}, {"atoms": "O11–H18", "length_ang": 1.048, "bond_order": 0.64}, {"atoms": "O11–H25", "length_ang": 1.258, "bond_order": 0.38}]}, {"point": "intermediate 3", "what": "an adduct", "molecules": "Si₂H₈N₂F₄ + 3 H₂O", "free_energy_at_25_C_kJ_per_mol": {"ωB97M-V": -119.9, "PBE0-D3(BJ)": -103.9, "r²SCAN-D4": -119.5, "LC-ωPBE-D3(BJ)": -113.1, "CCSD(T)": -120.7, "ωB97M-V in C-PCM": -112.7}, "energy_without_thermal_terms_by_ωB97M-V_kJ_per_mol": -205.4, "centre": "Si2", "centre's_charge": 1.95, "centre's_neighbours": [{"atoms": "Si2–N5", "group": "NH₂(Si), which leaves", "length_ang": 1.917, "bond_order": 0.48, "charge": -0.94, "hydrogen_bonds_accepted": 0}, {"atoms": "Si2–N1", "group": "NH₃", "length_ang": 1.92, "bond_order": 0.47, "charge": -0.76, "hydrogen_bonds_accepted": 0, "angle_from_the_leaving_atom": 179}, {"atoms": "Si2–F3", "group": "F", "length_ang": 1.684, "bond_order": 0.52, "charge": -0.64, "hydrogen_bonds_accepted": 0, "angle_from_the_leaving_atom": 91}, {"atoms": "Si2–F4", "group": "F", "length_ang": 1.702, "bond_order": 0.49, "charge": -0.62, "hydrogen_bonds_accepted": 1, "angle_from_the_leaving_atom": 90}, {"atoms": "Si2–F7", "group": "F", "length_ang": 1.703, "bond_order": 0.49, "charge": -0.61, "hydrogen_bonds_accepted": 1, "angle_from_the_leaving_atom": 90}, {"atoms": "Si2–F8", "group": "F", "length_ang": 1.69, "bond_order": 0.51, "charge": -0.63, "hydrogen_bonds_accepted": 0, "angle_from_the_leaving_atom": 91}]}, {"point": "held point 1", "what": "No lower saddle was found for this part, in which Si2–N5 breaks. In its place this is the structure relaxed with Si2–N5 held apart, from which DFT falls to the bonded side when it's let go.", "force_left_on_that_bond_eV_per_ang": 0.08, "free_energy_at_25_C_kJ_per_mol": {"ωB97M-V": -68.8, "PBE0-D3(BJ)": -55.8, "r²SCAN-D4": -69.1, "LC-ωPBE-D3(BJ)": -59.0, "CCSD(T)": -72.3, "ωB97M-V in C-PCM": -63.1}, "energy_without_thermal_terms_by_ωB97M-V_kJ_per_mol": -138.5, "centre": "Si2", "centre's_charge": 2.06, "centre's_neighbours": [{"atoms": "Si2–N5", "group": "NH₂(Si), which leaves", "length_ang": 3.417, "bond_order": 0.03, "charge": -1.03, "hydrogen_bonds_accepted": 0}, {"atoms": "Si2–N1", "group": "NH₃", "length_ang": 1.901, "bond_order": 0.49, "charge": -0.79, "hydrogen_bonds_accepted": 0, "angle_from_the_leaving_atom": 93}, {"atoms": "Si2–F3", "group": "F", "length_ang": 1.628, "bond_order": 0.6, "charge": -0.59, "hydrogen_bonds_accepted": 0, "angle_from_the_leaving_atom": 69}, {"atoms": "Si2–F4", "group": "F", "length_ang": 1.654, "bond_order": 0.58, "charge": -0.61, "hydrogen_bonds_accepted": 0, "angle_from_the_leaving_atom": 81}, {"atoms": "Si2–F7", "group": "F", "length_ang": 1.641, "bond_order": 0.57, "charge": -0.58, "hydrogen_bonds_accepted": 1, "angle_from_the_leaving_atom": 67}, {"atoms": "Si2–F8", "group": "F", "length_ang": 1.621, "bond_order": 0.6, "charge": -0.6, "hydrogen_bonds_accepted": 0, "angle_from_the_leaving_atom": 176}]}, {"point": "the products' complex", "molecules": "SiH₄NOF₄⁻ + SiH₆N⁺ + 2 H₂O", "free_energy_at_25_C_kJ_per_mol": {"ωB97M-V": -123.8, "PBE0-D3(BJ)": -107.8, "r²SCAN-D4": -125.6, "LC-ωPBE-D3(BJ)": -117.9, "CCSD(T)": -120.7, "ωB97M-V in C-PCM": -119.0}, "energy_without_thermal_terms_by_ωB97M-V_kJ_per_mol": -206.9, "centre": "Si2", "centre's_charge": 1.96, "centre's_neighbours": [{"atoms": "Si2–N5", "group": "NH₃(Si), which leaves", "length_ang": 3.774, "bond_order": 0, "charge": -0.81, "hydrogen_bonds_accepted": 0}, {"atoms": "Si2–N1", "group": "NH₃", "length_ang": 1.957, "bond_order": 0.42, "charge": -0.77, "hydrogen_bonds_accepted": 0}, {"atoms": "Si2–F3", "group": "F", "length_ang": 1.702, "bond_order": 0.51, "charge": -0.65, "hydrogen_bonds_accepted": 0}, {"atoms": "Si2–F4", "group": "F", "length_ang": 1.691, "bond_order": 0.53, "charge": -0.64, "hydrogen_bonds_accepted": 0}, {"atoms": "Si2–F7", "group": "F", "length_ang": 1.7, "bond_order": 0.51, "charge": -0.65, "hydrogen_bonds_accepted": 0}, {"atoms": "Si2–F8", "group": "F", "length_ang": 1.731, "bond_order": 0.46, "charge": -0.61, "hydrogen_bonds_accepted": 1}, {"atoms": "Si2–O10", "group": "OH", "length_ang": 1.749, "bond_order": 0.56, "charge": -0.91, "hydrogen_bonds_accepted": 1}]}], "another_path": {"mechanism": "associative: the centre takes a new group, and the bond breaks afterwards", "points": ["the reactants' complex", {"point": "saddle 4", "what": "Between the two ends of its descents, Si2–F8 forms and H19 moves from F8 to F7.", "unstable_mode_per_cm": "47i", "that_mode_mostly_changes": ["Si2–F8"], "free_energy_at_25_C_kJ_per_mol": {"ωB97M-V": 57.9, "PBE0-D3(BJ)": 53.2, "r²SCAN-D4": 46.9, "LC-ωPBE-D3(BJ)": 58.3, "CCSD(T)": 68.2, "ωB97M-V in C-PCM": 67.3}, "energy_without_thermal_terms_by_ωB97M-V_kJ_per_mol": -8.0, "centre": "Si2", "centre's_charge": 1.95, "centre's_neighbours": [{"atoms": "Si2–N5", "group": "NH(Si), which leaves", "length_ang": 1.718, "bond_order": 0.77, "charge": -1.18, "hydrogen_bonds_accepted": 1}, {"atoms": "Si2–N1", "group": "NH₂", "length_ang": 1.705, "bond_order": 0.81, "charge": -1.02, "hydrogen_bonds_accepted": 1, "angle_from_the_leaving_atom": 121}, {"atoms": "Si2–F3", "group": "F", "length_ang": 1.611, "bond_order": 0.63, "charge": -0.58, "hydrogen_bonds_accepted": 0, "angle_from_the_leaving_atom": 112}, {"atoms": "Si2–F4", "group": "F", "length_ang": 1.624, "bond_order": 0.6, "charge": -0.59, "hydrogen_bonds_accepted": 0, "angle_from_the_leaving_atom": 102}, {"atoms": "Si2–F8", "group": "F", "length_ang": 2.525, "bond_order": 0.11, "charge": -0.62, "hydrogen_bonds_accepted": 1, "angle_from_the_leaving_atom": 78}], "other_changing_bonds": [{"atoms": "F7–H19", "length_ang": 1.139, "bond_order": 0.41}, {"atoms": "F8–H19", "length_ang": 1.143, "bond_order": 0.41}]}, {"point": "intermediate 4", "what": "an adduct", "molecules": "Si₂H₆N₂F₃⁻ + HF + H₃O⁺ + 2 H₂O", "free_energy_at_25_C_kJ_per_mol": {"ωB97M-V": 17.3, "PBE0-D3(BJ)": 20.1, "r²SCAN-D4": 11.4, "LC-ωPBE-D3(BJ)": 19.6, "CCSD(T)": 22.5, "ωB97M-V in C-PCM": 32.8}, "energy_without_thermal_terms_by_ωB97M-V_kJ_per_mol": -48.8, "centre": "Si2", "centre's_charge": 1.92, "centre's_neighbours": [{"atoms": "Si2–N5", "group": "NH(Si), which leaves", "length_ang": 1.716, "bond_order": 0.79, "charge": -1.19, "hydrogen_bonds_accepted": 0}, {"atoms": "Si2–N1", "group": "NH₂", "length_ang": 1.769, "bond_order": 0.68, "charge": -0.95, "hydrogen_bonds_accepted": 1, "angle_from_the_leaving_atom": 124}, {"atoms": "Si2–F3", "group": "F", "length_ang": 1.762, "bond_order": 0.44, "charge": -0.61, "hydrogen_bonds_accepted": 1, "angle_from_the_leaving_atom": 90}, {"atoms": "Si2–F4", "group": "F", "length_ang": 1.707, "bond_order": 0.49, "charge": -0.64, "hydrogen_bonds_accepted": 0, "angle_from_the_leaving_atom": 91}, {"atoms": "Si2–F8", "group": "F", "length_ang": 1.658, "bond_order": 0.57, "charge": -0.58, "hydrogen_bonds_accepted": 1, "angle_from_the_leaving_atom": 120}]}, {"point": "saddle 5", "what": "Between the two ends of its descents, H24 moves from O11 to N5.", "unstable_mode_per_cm": "624i", "that_mode_mostly_changes": ["N5–H24", "O11–H24"], "free_energy_at_25_C_kJ_per_mol": {"ωB97M-V": 19.6, "PBE0-D3(BJ)": 19.5, "r²SCAN-D4": 8.4, "LC-ωPBE-D3(BJ)": 20.5, "CCSD(T)": 26.2, "ωB97M-V in C-PCM": 29.8}, "energy_without_thermal_terms_by_ωB97M-V_kJ_per_mol": -46.3, "centre": "Si2", "centre's_charge": 1.91, "centre's_neighbours": [{"atoms": "Si2–N5", "group": "NH(Si), which leaves", "length_ang": 1.796, "bond_order": 0.62, "charge": -1.1, "hydrogen_bonds_accepted": 1}, {"atoms": "Si2–N1", "group": "NH₂", "length_ang": 1.697, "bond_order": 0.86, "charge": -1.04, "hydrogen_bonds_accepted": 0, "angle_from_the_leaving_atom": 126}, {"atoms": "Si2–F3", "group": "F", "length_ang": 1.697, "bond_order": 0.51, "charge": -0.65, "hydrogen_bonds_accepted": 0, "angle_from_the_leaving_atom": 91}, {"atoms": "Si2–F4", "group": "F", "length_ang": 1.659, "bond_order": 0.56, "charge": -0.59, "hydrogen_bonds_accepted": 1, "angle_from_the_leaving_atom": 112}, {"atoms": "Si2–F7", "group": "F", "length_ang": 1.754, "bond_order": 0.43, "charge": -0.61, "hydrogen_bonds_accepted": 1, "angle_from_the_leaving_atom": 88}], "other_changing_bonds": [{"atoms": "N5–H24", "length_ang": 1.396, "bond_order": 0.34}, {"atoms": "O11–H24", "length_ang": 1.149, "bond_order": 0.49}]}, {"point": "intermediate 5", "what": "an adduct", "molecules": "Si₂H₇N₂F₃ + HF + 3 H₂O", "free_energy_at_25_C_kJ_per_mol": {"ωB97M-V": -13.4, "PBE0-D3(BJ)": -11.3, "r²SCAN-D4": -17.6, "LC-ωPBE-D3(BJ)": -11.4, "CCSD(T)": -13.3, "ωB97M-V in C-PCM": -8.8}, "energy_without_thermal_terms_by_ωB97M-V_kJ_per_mol": -83.4, "centre": "Si2", "centre's_charge": 1.98, "centre's_neighbours": [{"atoms": "Si2–N5", "group": "NH₂(Si), which leaves", "length_ang": 1.938, "bond_order": 0.47, "charge": -0.96, "hydrogen_bonds_accepted": 0}, {"atoms": "Si2–N1", "group": "NH₂", "length_ang": 1.756, "bond_order": 0.7, "charge": -0.96, "hydrogen_bonds_accepted": 1, "angle_from_the_leaving_atom": 91}, {"atoms": "Si2–F3", "group": "F", "length_ang": 1.635, "bond_order": 0.6, "charge": -0.59, "hydrogen_bonds_accepted": 0, "angle_from_the_leaving_atom": 87}, {"atoms": "Si2–F4", "group": "F", "length_ang": 1.632, "bond_order": 0.6, "charge": -0.59, "hydrogen_bonds_accepted": 0, "angle_from_the_leaving_atom": 87}, {"atoms": "Si2–F8", "group": "F", "length_ang": 1.672, "bond_order": 0.55, "charge": -0.63, "hydrogen_bonds_accepted": 0, "angle_from_the_leaving_atom": 177}]}, {"point": "saddle 6", "what": "Between the two ends of its descents, H20 moves from F7 to O9 and H21 moves from O9 to N1.", "unstable_mode_per_cm": "975i", "that_mode_mostly_changes": ["N1–H21", "O9–H21"], "free_energy_at_25_C_kJ_per_mol": {"ωB97M-V": 15.6, "PBE0-D3(BJ)": 10.1, "r²SCAN-D4": 1.3, "LC-ωPBE-D3(BJ)": 10.6, "CCSD(T)": 22.3, "ωB97M-V in C-PCM": 21.1}, "energy_without_thermal_terms_by_ωB97M-V_kJ_per_mol": -53.4, "centre": "Si2", "centre's_charge": 1.98, "centre's_neighbours": [{"atoms": "Si2–N5", "group": "NH₂(Si), which leaves", "length_ang": 1.836, "bond_order": 0.57, "charge": -0.97, "hydrogen_bonds_accepted": 0}, {"atoms": "Si2–N1", "group": "NH₃", "length_ang": 1.781, "bond_order": 0.66, "charge": -0.89, "hydrogen_bonds_accepted": 0, "angle_from_the_leaving_atom": 118}, {"atoms": "Si2–F3", "group": "F", "length_ang": 1.684, "bond_order": 0.52, "charge": -0.64, "hydrogen_bonds_accepted": 0, "angle_from_the_leaving_atom": 89}, {"atoms": "Si2–F4", "group": "F", "length_ang": 1.63, "bond_order": 0.63, "charge": -0.58, "hydrogen_bonds_accepted": 0, "angle_from_the_leaving_atom": 116}, {"atoms": "Si2–F8", "group": "F", "length_ang": 1.679, "bond_order": 0.53, "charge": -0.64, "hydrogen_bonds_accepted": 0, "angle_from_the_leaving_atom": 90}], "other_changing_bonds": [{"atoms": "N1–H21", "length_ang": 1.276, "bond_order": 0.45}, {"atoms": "F7–H20", "length_ang": 1.38, "bond_order": 0.23}, {"atoms": "O9–H20", "length_ang": 1.052, "bond_order": 0.61}, {"atoms": "O9–H21", "length_ang": 1.243, "bond_order": 0.4}]}, {"point": "intermediate 6", "what": "an adduct", "molecules": "Si₂H₈N₂F₃⁺ + F⁻ + 3 H₂O", "free_energy_at_25_C_kJ_per_mol": {"ωB97M-V": -7.1, "PBE0-D3(BJ)": -7.5, "r²SCAN-D4": -15.2, "LC-ωPBE-D3(BJ)": -8.6, "CCSD(T)": -4.5, "ωB97M-V in C-PCM": -2.5}, "energy_without_thermal_terms_by_ωB97M-V_kJ_per_mol": -86.0, "centre": "Si2", "centre's_charge": 2.0, "centre's_neighbours": [{"atoms": "Si2–N5", "group": "NH₂(Si), which leaves", "length_ang": 1.825, "bond_order": 0.59, "charge": -0.98, "hydrogen_bonds_accepted": 0}, {"atoms": "Si2–N1", "group": "NH₃", "length_ang": 1.827, "bond_order": 0.59, "charge": -0.82, "hydrogen_bonds_accepted": 0, "angle_from_the_leaving_atom": 121}, {"atoms": "Si2–F3", "group": "F", "length_ang": 1.674, "bond_order": 0.53, "charge": -0.64, "hydrogen_bonds_accepted": 0, "angle_from_the_leaving_atom": 90}, {"atoms": "Si2–F4", "group": "F", "length_ang": 1.669, "bond_order": 0.54, "charge": -0.63, "hydrogen_bonds_accepted": 0, "angle_from_the_leaving_atom": 91}, {"atoms": "Si2–F8", "group": "F", "length_ang": 1.622, "bond_order": 0.64, "charge": -0.57, "hydrogen_bonds_accepted": 0, "angle_from_the_leaving_atom": 117}]}, {"point": "saddle 7", "what": "Between the two ends of its descents, H21 moves from O11 to F7 and H25 moves from N5 to O11.", "unstable_mode_per_cm": "1035i", "that_mode_mostly_changes": ["N5–H25", "O11–H25"], "free_energy_at_25_C_kJ_per_mol": {"ωB97M-V": -5.5, "PBE0-D3(BJ)": -10.2, "r²SCAN-D4": -21.4, "LC-ωPBE-D3(BJ)": -8.7, "CCSD(T)": -0.8, "ωB97M-V in C-PCM": 0.3}, "energy_without_thermal_terms_by_ωB97M-V_kJ_per_mol": -78.1, "centre": "Si2", "centre's_charge": 1.99, "centre's_neighbours": [{"atoms": "Si2–N5", "group": "NH(Si), which leaves", "length_ang": 1.776, "bond_order": 0.65, "charge": -1.09, "hydrogen_bonds_accepted": 1}, {"atoms": "Si2–N1", "group": "NH₃", "length_ang": 1.928, "bond_order": 0.48, "charge": -0.79, "hydrogen_bonds_accepted": 0, "angle_from_the_leaving_atom": 91}, {"atoms": "Si2–F3", "group": "F", "length_ang": 1.629, "bond_order": 0.61, "charge": -0.59, "hydrogen_bonds_accepted": 0, "angle_from_the_leaving_atom": 119}, {"atoms": "Si2–F4", "group": "F", "length_ang": 1.626, "bond_order": 0.61, "charge": -0.59, "hydrogen_bonds_accepted": 0, "angle_from_the_leaving_atom": 121}, {"atoms": "Si2–F8", "group": "F", "length_ang": 1.674, "bond_order": 0.54, "charge": -0.61, "hydrogen_bonds_accepted": 0, "angle_from_the_leaving_atom": 92}], "other_changing_bonds": [{"atoms": "N5–H25", "length_ang": 1.29, "bond_order": 0.43}, {"atoms": "F7–H21", "length_ang": 1.392, "bond_order": 0.22}, {"atoms": "O11–H21", "length_ang": 1.049, "bond_order": 0.61}, {"atoms": "O11–H25", "length_ang": 1.235, "bond_order": 0.4}]}, "intermediate 1", "saddle 2", "intermediate 2", "saddle 3", "intermediate 3", "held point 1", "the products' complex"]}, "ways_into_side_wells": [{"from": "the reactants' complex", "to": "an adduct", "point": "saddle 8", "what": "Between the two ends of its descents, Si2–O10 forms.", "unstable_mode_per_cm": "38i", "that_mode_mostly_changes": ["Si2–O10"], "free_energy_at_25_C_kJ_per_mol": {"ωB97M-V": 40.5, "PBE0-D3(BJ)": 40.5, "r²SCAN-D4": 36.1, "LC-ωPBE-D3(BJ)": 43.8, "CCSD(T)": 43.1, "ωB97M-V in C-PCM": 43.9}, "energy_without_thermal_terms_by_ωB97M-V_kJ_per_mol": -27.0, "centre": "Si2", "centre's_charge": 2.01, "centre's_neighbours": [{"atoms": "Si2–N5", "group": "NH(Si), which leaves", "length_ang": 1.66, "bond_order": 0.89, "charge": -1.21, "hydrogen_bonds_accepted": 0}, {"atoms": "Si2–N1", "group": "NH₃", "length_ang": 1.793, "bond_order": 0.61, "charge": -0.83, "hydrogen_bonds_accepted": 0, "angle_from_the_leaving_atom": 115}, {"atoms": "Si2–F3", "group": "F", "length_ang": 1.592, "bond_order": 0.66, "charge": -0.56, "hydrogen_bonds_accepted": 0, "angle_from_the_leaving_atom": 115}, {"atoms": "Si2–F4", "group": "F", "length_ang": 1.593, "bond_order": 0.66, "charge": -0.56, "hydrogen_bonds_accepted": 0, "angle_from_the_leaving_atom": 111}, {"atoms": "Si2–O10", "group": "OH₂", "length_ang": 3.245, "bond_order": 0, "charge": -0.83, "hydrogen_bonds_accepted": 1, "angle_from_the_leaving_atom": 64}]}], "net_reaction": {"about": "That bond's reaction with the neutral reagent, between separate molecules in the continuum with no explicit water, each at 1 mol/L but for water, which is pure. Against eight measured equilibria, ωB97M-V's net reactions are 28 kJ/mol (109%) too favourable for the four in which HF replaces a borate's OH, and 6 (47%) off on average for the rest. Against the NBS tables (Wagman et al., J. Phys. Chem. Ref. Data 11, Suppl. 2, 1982), ωB97M-V in SMD hydrates a lone HF 14 kJ/mol (43%) too weakly, and a water 4 kJ/mol (16%) too strongly, which by itself makes the side with HF too high.", "smiles": "F + N[Si](F)(F)N[SiH3] >> N[SiH3] + N[Si](F)(F)F", "free_energy_at_25_C_kJ_per_mol": {"ωB97M-V": -58.0, "PBE0-D3(BJ)": -54.3, "r²SCAN-D4": -63.6, "LC-ωPBE-D3(BJ)": -52.3, "CCSD(T)": -59.2, "ωB97M-V in C-PCM": -59.7}, "energy_without_thermal_terms_by_ωB97M-V_kJ_per_mol": -50.5}, "other_saddles_or_held_points": {"about": "These are the structures' own B3LYP-D4 energies, with no thermal terms, above the reactants' complex. None is on the paths above.", "list": [{"between": ["the products' complex", "an adduct"], "is_a_saddle": true, "energy_kJ_per_mol": -60.3, "changing_bonds_ang": ["Si–N 3.14"]}, {"between": ["an adduct", "an adduct"], "is_a_saddle": true, "energy_kJ_per_mol": -48.0, "changing_bonds_ang": ["N–H 1.46", "F–H 1.20", "O–H 1.52", "O–H 1.03", "O–H 1.11", "O–H 1.15"]}, {"between": ["an adduct", "an adduct"], "is_a_saddle": true, "energy_kJ_per_mol": -37.8, "changing_bonds_ang": ["F–H 1.18", "F–H 1.10", "O–H 1.27", "O–H 1.15"]}, {"between": ["intermediate 6", "intermediate 3"], "is_a_saddle": true, "energy_kJ_per_mol": -37.4, "changing_bonds_ang": ["Si–F 2.99"]}, {"between": ["intermediate 1", "an adduct"], "is_a_saddle": true, "energy_kJ_per_mol": -34.5, "changing_bonds_ang": ["Si–O 2.74"]}, {"between": ["an adduct", "an adduct"], "is_a_saddle": true, "energy_kJ_per_mol": -10.2, "changing_bonds_ang": ["Si–F 2.69", "F–H 1.57"]}, {"between": ["intermediate 4", "intermediate 1"], "is_a_saddle": true, "energy_kJ_per_mol": -3.2, "changing_bonds_ang": ["N–H 1.66", "O–H 1.18", "O–H 1.25", "O–H 1.03"]}, {"between": ["an adduct", "an adduct"], "is_a_saddle": true, "energy_kJ_per_mol": 0.1, "changing_bonds_ang": ["Si–F 2.40", "F–H 1.04", "F–H 1.04", "O–H 1.36", "O–H 1.35"]}]}, "starts_in_the_search": 8934, "doubts": ["Some of these results are doubtful; see the notes after them."], "series": ["Si–NHSiH₃, with NH₂ or F on the centre, in which what changes is the number of F groups on the centre", "Si(NH₂)F₂–NHSiH₃ with each etchant"], "structures_ang": {"the separate cluster": ["N 0.248 1.161 1.427", "Si 1.192 0.328 0.321", "F 2.471 -0.463 0.915", "F 1.914 1.456 -0.581", "N 0.290 -0.795 -0.556", "Si -1.391 -0.720 -1.014", "H 0.493 2.091 1.761", "H -0.384 0.680 2.063", "H 0.787 -1.632 -0.867", "H -2.291 -1.127 0.095", "H -1.588 -1.644 -2.155", "H -1.741 0.665 -1.408"], "the reactants' complex": ["N -0.671 0.746 1.420", "Si -0.710 2.017 0.179", "F 0.033 3.253 0.863", "F -2.220 2.499 0.027", "N -0.072 1.455 -1.247", "Si -0.394 1.912 -2.907", "F 0.517 -2.526 -0.563", "F 1.803 -0.687 -1.027", "O 1.288 -2.872 2.023", "O 1.889 -0.177 1.720", "O -1.779 -1.569 0.433", "H 0.332 0.420 1.613", "H -1.185 -0.126 1.094", "H 0.648 0.715 -1.147", "H -1.391 3.005 -2.873", "H 0.853 2.378 -3.557", "H -0.927 0.754 -3.661", "H 0.500 -3.047 2.559", "H -1.074 1.037 2.321", "H 0.965 -2.867 1.093", "H 1.186 -1.583 -0.825", "H 2.089 -0.247 0.764", "H 1.722 -1.114 1.981", "H -2.417 -1.417 -0.281", "H -0.985 -1.961 -0.003"], "saddle 1": ["N 1.066 1.261 -0.151", "Si 0.646 0.697 1.493", "F 1.960 0.988 2.349", "F -0.457 1.735 1.986", "N 0.208 -0.901 1.611", "Si 1.038 -2.324 2.191", "F -3.028 1.690 -0.773", "F -1.972 -0.187 0.013", "O 1.443 -0.894 -1.805", "O -1.035 -1.986 -1.682", "O -0.747 2.985 -1.320", "H 0.336 1.902 -0.584", "H 1.215 0.449 -0.825", "H -0.708 -1.058 1.167", "H 1.148 -3.321 1.100", "H 2.384 -1.905 2.640", "H 0.293 -2.933 3.320", "H 1.642 -0.641 -2.719", "H 1.942 1.803 -0.155", "H 0.551 -1.332 -1.842", "H -2.546 0.798 -0.397", "H -1.538 -1.966 -2.509", "H -1.462 -1.310 -1.098", "H -0.738 3.843 -0.868", "H -1.641 2.609 -1.141"], "intermediate 1": ["N 0.785 0.436 -1.731", "Si 0.933 1.763 -0.328", "F 0.586 2.883 -1.470", "F 2.517 1.359 -0.236", "N -0.265 0.978 0.627", "Si -1.123 1.694 1.972", "F -2.055 -0.203 -2.377", "F 1.145 2.972 0.829", "O 0.925 -2.266 -0.526", "O 1.443 -1.152 1.909", "O -1.727 -1.913 -0.683", "H 0.982 -0.524 -1.401", "H 1.442 0.630 -2.493", "H 0.897 -0.388 1.628", "H -0.247 1.850 3.156", "H -1.713 3.015 1.641", "H -2.221 0.754 2.309", "H -0.757 -2.144 -0.637", "H -0.155 0.407 -2.150", "H 1.358 -3.109 -0.730", "H -1.941 -0.934 -1.687", "H 0.959 -1.540 2.654", "H 1.193 -2.025 0.395", "H -2.195 -2.740 -0.874", "H -0.766 0.197 0.202"], "saddle 2": ["N -2.723 1.405 0.861", "Si -1.389 1.121 -0.480", "F -1.946 2.353 -1.422", "F -2.414 -0.074 -1.068", "N -0.029 0.433 -1.301", "Si -0.008 -0.934 -2.348", "F -0.989 -0.554 1.257", "F -0.402 2.082 0.510", "O 2.361 -2.665 -0.061", "O 1.294 -0.923 1.690", "O 2.213 1.546 1.214", "H -2.599 0.745 1.635", "H -2.678 2.349 1.258", "H 1.686 -1.566 1.038", "H -0.938 -0.794 -3.500", "H 1.372 -1.062 -2.885", "H -0.348 -2.216 -1.672", "H 1.686 -3.237 -0.461", "H -3.671 1.270 0.495", "H 1.740 -0.043 1.538", "H 0.087 -0.742 1.443", "H 1.329 1.904 0.996", "H 2.983 -3.277 0.362", "H 2.502 2.038 1.998", "H 0.880 0.841 -1.096"], "intermediate 2": ["N 0.577 2.466 -1.281", "Si -0.518 1.002 -0.568", "F -1.646 2.209 -0.160", "F 0.793 -0.041 -1.078", "N -1.506 -0.361 0.106", "Si -2.664 -1.212 -0.866", "F 0.294 1.255 0.932", "F -1.168 0.851 -2.134", "O 2.573 0.453 2.152", "O 2.164 -1.495 0.527", "O -0.027 -2.280 1.401", "H 0.039 3.054 -1.923", "H 1.392 2.126 -1.799", "H -1.924 -0.074 0.996", "H -1.977 -1.950 -1.954", "H -3.733 -0.375 -1.475", "H -3.348 -2.210 0.003", "H -0.589 -1.604 0.888", "H 0.929 3.078 -0.540", "H 1.790 0.917 1.781", "H 3.333 1.021 1.952", "H 2.466 -0.791 1.207", "H 1.756 -0.945 -0.206", "H -0.303 -3.156 1.089", "H 1.297 -1.938 0.949"], "saddle 3": ["N 0.573 2.476 -1.190", "Si -0.545 1.015 -0.516", "F -1.621 2.223 0.006", "F 0.682 -0.057 -1.122", "N -1.556 -0.358 0.136", "Si -2.592 -1.282 -0.914", "F 0.334 1.164 0.960", "F -1.269 0.979 -2.059", "O 2.741 0.442 1.969", "O 2.078 -1.608 0.463", "O -0.050 -2.061 1.514", "H 1.424 2.134 -1.646", "H 0.869 3.110 -0.443", "H -2.084 -0.028 0.950", "H -3.230 -2.356 -0.104", "H -1.784 -1.926 -1.976", "H -3.694 -0.513 -1.551", "H -0.662 -1.419 0.956", "H 0.072 3.042 -1.881", "H 1.921 0.874 1.645", "H 3.469 1.002 1.658", "H 2.497 -0.912 1.058", "H 1.703 -1.071 -0.283", "H -0.369 -2.965 1.362", "H 1.091 -1.909 1.006"], "intermediate 3": ["N 0.592 2.491 -1.151", "Si -0.529 1.074 -0.502", "F -1.617 2.221 0.081", "F 0.580 -0.068 -1.102", "N -1.619 -0.347 0.182", "Si -2.580 -1.335 -0.987", "F 0.319 1.123 0.974", "F -1.342 1.033 -1.983", "O 2.854 0.574 1.892", "O 2.294 -1.695 0.358", "O -0.051 -2.243 1.708", "H 1.517 2.154 -1.436", "H 0.747 3.215 -0.443", "H -2.258 0.063 0.875", "H -3.145 -2.460 -0.208", "H -1.670 -1.843 -2.028", "H -3.666 -0.499 -1.530", "H -1.023 -1.000 0.739", "H 0.185 2.957 -1.968", "H 1.986 0.898 1.576", "H 3.504 1.180 1.504", "H 2.656 -0.985 0.934", "H 1.766 -1.193 -0.294", "H -0.330 -3.156 1.545", "H 0.830 -2.160 1.266"], "held point 1": ["N -1.384 0.627 1.882", "Si -1.069 2.059 0.674", "F -2.194 1.384 -0.290", "F -0.709 3.189 -0.480", "N 0.401 0.020 -1.641", "Si -0.850 -0.457 -2.721", "F 0.530 1.824 0.961", "F -1.709 3.123 1.716", "O 2.914 0.293 0.628", "O -0.773 -2.005 0.977", "O 1.927 -2.270 0.590", "H -1.114 -0.310 1.501", "H -2.377 0.554 2.131", "H 1.109 0.684 -1.948", "H -1.831 -1.269 -1.957", "H -1.499 0.756 -3.274", "H -0.414 -1.285 -3.885", "H 0.190 -2.121 0.778", "H -1.229 -2.179 0.139", "H 2.335 -1.370 0.600", "H 3.476 0.487 1.394", "H -0.870 0.744 2.762", "H 0.815 -0.675 -1.021", "H 2.193 -2.661 -0.256", "H 2.131 0.860 0.741"], "the products' complex": ["N 1.590 -1.324 -2.090", "Si -0.219 -0.590 -1.955", "F -0.775 -2.169 -2.262", "F -1.807 -0.035 -1.786", "N 0.477 1.601 1.037", "Si 1.474 0.336 1.887", "F -0.194 -0.262 -3.623", "F -0.122 -0.972 -0.270", "O -2.376 -1.178 1.232", "O 0.484 0.969 -1.585", "O -2.198 1.473 1.912", "H 2.254 -0.809 -1.504", "H 1.945 -1.279 -3.049", "H 0.858 2.548 1.156", "H 2.450 -0.181 0.911", "H 0.555 -0.690 2.403", "H 2.151 1.046 2.993", "H 0.433 1.410 -0.013", "H 1.633 -2.306 -1.803", "H -2.169 -1.772 1.969", "H -1.572 -1.181 0.669", "H 0.273 1.652 -2.235", "H -0.514 1.623 1.389", "H -2.340 0.506 1.747", "H -2.291 1.584 2.870"], "saddle 4": ["N 0.928 2.025 0.324", "Si 1.783 0.561 0.507", "F 3.263 0.556 -0.127", "F 2.126 0.554 2.095", "N 0.988 -0.948 0.304", "Si 1.244 -2.361 1.332", "F -0.673 0.629 -3.128", "F 1.291 0.542 -1.970", "O -2.610 -0.614 -1.908", "O -1.763 1.881 1.164", "O -1.776 -0.556 0.471", "H 0.801 2.352 -0.634", "H 1.268 2.794 0.906", "H 0.922 -1.189 -0.690", "H 0.647 -2.099 2.660", "H 0.556 -3.491 0.671", "H 2.683 -2.678 1.500", "H -1.890 -0.169 -2.433", "H 0.305 0.588 -2.545", "H -2.136 -0.609 -0.510", "H -2.676 -1.516 -2.259", "H -0.803 2.010 0.932", "H -1.822 2.021 2.123", "H -1.874 0.424 0.794", "H -0.783 -0.708 0.422"], "intermediate 4": ["N 0.311 1.286 -0.186", "Si -0.850 0.181 0.563", "F 0.443 -1.001 0.756", "F -2.114 1.302 0.322", "N -1.179 0.111 2.246", "Si -2.377 0.997 3.124", "F 1.425 2.704 1.524", "F -1.592 -0.881 -0.471", "O 2.826 0.228 -2.146", "O -0.469 -2.178 -2.679", "O 1.667 -1.905 -1.320", "H 1.097 0.846 -0.670", "H 0.944 2.097 0.811", "H -0.765 -3.093 -2.811", "H -2.199 2.469 3.031", "H -3.766 0.687 2.696", "H -2.240 0.607 4.552", "H 2.163 -1.083 -1.686", "H -0.116 1.960 -0.823", "H 2.542 0.491 -3.037", "H -1.077 -1.798 -2.014", "H 0.854 -2.077 -1.936", "H 3.795 0.172 -2.195", "H 1.264 -1.616 -0.449", "H -0.588 -0.507 2.799"], "saddle 5": ["N 0.119 -3.132 -0.606", "Si -0.080 -1.448 -0.667", "F -0.100 -1.421 -2.364", "F -1.579 -0.737 -0.643", "N 1.242 -0.232 -0.633", "Si 2.435 -0.247 0.681", "F -0.102 -1.377 1.085", "F -0.630 2.604 1.734", "O -1.244 0.463 2.613", "O -1.915 1.618 -2.153", "O 0.214 2.094 -0.705", "H 0.188 -3.656 0.260", "H 0.199 -3.706 -1.438", "H 1.713 -0.211 -1.544", "H 3.640 0.440 0.158", "H 2.798 -1.624 1.085", "H 1.908 0.507 1.838", "H -0.853 -0.243 2.042", "H -0.095 2.338 0.208", "H -2.206 0.336 2.574", "H -0.910 1.677 2.117", "H -2.699 2.154 -1.954", "H -2.094 0.743 -1.757", "H 0.666 1.039 -0.650", "H -0.616 2.020 -1.279"], "intermediate 5": ["N -1.484 1.329 0.050", "Si -1.087 0.664 1.625", "F -0.067 1.376 2.686", "F -1.666 -0.813 2.013", "N 0.463 -0.233 0.883", "Si 1.607 -1.055 2.011", "F -2.816 -0.320 -1.260", "F -2.405 1.404 2.339", "O 0.957 0.002 -2.891", "O -0.516 -1.796 -1.391", "O 1.938 1.529 -0.841", "H -2.073 2.164 0.089", "H -0.704 1.520 -0.583", "H 1.019 0.460 0.333", "H 2.603 -0.048 2.426", "H 0.851 -1.576 3.165", "H 2.249 -2.156 1.261", "H 0.465 -0.710 -2.418", "H -2.277 0.385 -0.701", "H 0.131 -0.909 0.168", "H 1.630 -0.459 -3.415", "H -0.560 -2.750 -1.555", "H -1.439 -1.468 -1.433", "H 1.620 1.041 -1.641", "H 1.560 2.417 -0.919"], "saddle 6": ["N 1.637 -1.741 0.150", "Si -0.095 -1.680 0.558", "F 0.296 -1.185 2.119", "F -0.984 -2.906 1.158", "N -0.984 -0.093 0.310", "Si -2.712 0.013 0.872", "F 1.557 1.017 -2.703", "F -0.499 -2.136 -1.007", "O 2.412 0.575 -0.469", "O -0.960 0.720 -2.354", "O 0.764 1.997 1.253", "H 2.242 -2.000 0.935", "H 1.867 -2.339 -0.648", "H -0.442 0.668 0.777", "H -2.712 -0.242 2.325", "H -3.456 -1.018 0.126", "H -3.166 1.377 0.544", "H -0.979 0.171 -0.717", "H 1.931 1.182 0.141", "H 2.057 0.782 -1.438", "H 2.036 -0.572 -0.172", "H 0.020 0.866 -2.532", "H -1.367 1.596 -2.430", "H 1.024 2.043 2.187", "H 0.514 2.904 1.014"], "intermediate 6": ["N 0.479 1.743 -1.653", "Si -0.954 0.648 -1.357", "F -1.691 1.911 -0.541", "F -0.139 -0.577 -2.144", "N -1.055 -0.366 0.156", "Si -2.663 -1.095 0.607", "F 1.965 1.609 0.442", "F -2.199 0.542 -2.391", "O 0.082 1.187 2.185", "O 3.005 -0.771 0.303", "O 0.842 -2.413 0.338", "H 0.216 2.728 -1.768", "H 1.044 1.466 -2.463", "H -0.729 0.221 0.976", "H -2.437 -1.809 1.878", "H -3.025 -2.011 -0.491", "H -3.624 0.013 0.749", "H -0.357 -1.159 0.121", "H 1.142 1.713 -0.788", "H 0.877 1.383 1.617", "H 0.407 0.619 2.899", "H 3.599 -0.882 1.060", "H 2.643 0.155 0.383", "H 0.903 -2.988 -0.439", "H 1.671 -1.865 0.322"], "saddle 7": ["N 1.416 0.306 -1.300", "Si 0.522 1.865 -0.599", "F -0.119 2.047 -2.086", "F 1.990 2.483 -0.274", "N -0.328 0.872 0.603", "Si -1.086 1.616 2.043", "F -0.455 -1.641 -2.081", "F -0.232 3.265 -0.076", "O 0.651 -3.278 -0.379", "O 1.361 -1.309 1.369", "O -2.041 -0.523 -0.613", "H 2.018 -0.151 -0.607", "H 2.022 0.560 -2.088", "H 0.262 0.064 0.912", "H -0.145 2.532 2.721", "H -2.319 2.314 1.630", "H -1.418 0.483 2.937", "H 0.194 -2.710 -1.059", "H 0.756 -0.422 -1.653", "H -0.028 -3.892 -0.061", "H -1.435 -1.037 -1.299", "H 1.229 -1.588 2.286", "H 1.095 -2.087 0.813", "H -2.664 0.022 -1.122", "H -1.245 0.210 -0.017"], "saddle 8": ["N 0.413 -1.334 -0.124", "Si 0.476 -0.602 1.511", "F 1.791 0.294 1.467", "F 0.799 -1.824 2.480", "N -0.909 0.186 1.979", "Si -2.078 -0.095 3.249", "F 2.245 -0.616 -1.919", "F 0.765 -0.598 -3.710", "O 2.173 1.999 -1.329", "O -0.443 1.879 -0.368", "O -1.353 -0.239 -2.014", "H 0.348 -2.362 -0.087", "H 1.250 -1.102 -0.736", "H 1.454 -0.613 -2.925", "H -3.431 -0.236 2.660", "H -1.689 -1.340 3.946", "H -2.089 1.041 4.201", "H -1.083 0.996 1.365", "H -0.405 -1.007 -0.699", "H -0.747 -0.372 -2.774", "H 2.296 1.041 -1.529", "H -0.865 1.289 -1.024", "H 2.822 2.197 -0.637", "H -2.223 -0.561 -2.297", "H 0.484 1.980 -0.687"]}, "notes_on_the_results": {"doubts": ["The highest point of the climb is held point 1, and no saddle, so the barrier is only a rough one."]}, "run_times": ["search by a learned potential (OrbMol-v2) plus a model of solvation (25 atoms): 717 s on 32 vCPUs (Intel Xeon).", "convergence of saddles, with the descents to their ends, by B3LYP-D4 in C-PCM water, in PySCF, 17 runs (25 atoms): 198 to 1,286 s each on 8 vCPUs (AMD EPYC, Intel Xeon).", "relaxation of the lowest candidates by B3LYP-D4 in C-PCM water, in PySCF, 13 runs (25 atoms): 40 to 578 s each on 8 vCPUs (AMD EPYC).", "vibrations by B3LYP-D4 in C-PCM water, in PySCF, 17 runs (25 atoms): 560 to 2,385 s each on 16 vCPUs (AMD EPYC, Intel Xeon).", "def2-TZVPD single points in PySCF, in four functionals in SMD water, and in ωB97M-V also in C-PCM and a vacuum, 27 runs (2 to 25 atoms): 11 to 1,185 s each on 4 vCPUs (AMD EPYC, Intel Xeon).", "search by a learned potential (OrbMol-v2) plus a model of solvation, 3 runs (12 to 13 atoms): 94 to 165 s each on 16 vCPUs (AMD EPYC).", "relaxation of the lowest candidates by B3LYP-D4 in C-PCM water, in PySCF, 6 runs (2 to 13 atoms): 12 to 132 s each on 4 vCPUs (AMD EPYC).", "vibrations by B3LYP-D4 in C-PCM water, in PySCF, 6 runs (2 to 13 atoms): 7 to 238 s each on 4 vCPUs (AMD EPYC).", "search by a learned potential (OrbMol-v2) plus a model of solvation, 3 runs (2 to 7 atoms): 11 to 131 s each on 4 vCPUs (AMD EPYC)."]}